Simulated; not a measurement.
{"subject": "Diffusion of one Cl adatom on Ru(0001)", "series": ["Adatoms on Ru(0001), in which the adatom changes", "Cl adatoms on metals' close-packed faces, in which the substrate's metal changes"], "substrate": "The cell has Ru₆₄ and one adatom, in 10.79 × 10.79 Å at 60°, and is 21.9 Å high. It was cut from the hcp crystal (a = 2.697 Å in r²SCAN+rVV10, and r²SCAN+rVV10's c/a of 1.577), with close-packed rows along x, and its lowest 32 atoms are held. The clean slab was relaxed in each semilocal method, also from one random shake, which found nothing lower by over 0.02 eV. No other reconstruction was tried, whatever the real face does.", "method": {"r²SCAN+rVV10": "Plane-wave PAW in the DFT code, with a cutoff of 450 eV (the middle of a smooth one), 3 × 3 k-points centred on Γ, Gaussian smearing of 0.15 eV extrapolated to zero, and a dipole correction. Sites and saddles were run without spin, unless a test of each found a lower magnetic state. Each site and saddle is converged to 0.03 eV/Å on DFT's own forces, and each saddle's DFT curvature along its path is negative or nearly zero, unless a doubt says otherwise. Forces had an SCF tolerance of 1e-6 eV an atom, which is looser than the default. Each energy had the default, and the program's search for lower electronic states.", "PBEsol": "Converged in the same way at its own lattice constant (-0.2%), with a cutoff of 420 eV. Its points began at r²SCAN+rVV10's, and it had no search of its own for other sites or paths.", "RPBE": "Converged in the same way at its own lattice constant (+1.4%), with a cutoff of 420 eV. Its points began at r²SCAN+rVV10's, and it had no search of its own for other sites or paths.", "search": "The learned potential PET-MAD-S v1.6.0 and then PET-OMAD-S v1.0.0, corrected to this case's 16 r²SCAN+rVV10 points, proposed the structures. From 6 unlike places it found 2 sites and traced 2 paths between sites. Exchange with the surface's atoms isn't covered. Every energy here is DFT's, but which sites a saddle joins, and the stability of each point in other directions, rest on that corrected potential.", "left_out": "The energies have no zero-point or thermal part, and no spin–orbit coupling. The cell is neutral, and the surface has no defects but those named."}, "known_errors": ["Against 87 measured barriers on flat faces, mostly of metals, r²SCAN+rVV10's median error is 26% (0.08 eV), more often too high than too low, which misses our mark of 20%. Between cases that share an adatom or a substrate and differ by over 0.1 eV, it has the right order in 169 of 186 pairs, with a mean error of 47% of the mean difference. The measurements have errors too, and those of different laboratories sometimes differ severalfold. On the 67 that all three have, the median errors are 25% in r²SCAN+rVV10, 26% in PBEsol and 19% in RPBE.", "Against 26 measured adsorption energies of metal atoms, nearly all on metals, r²SCAN+rVV10's median error is 26% (0.53 eV; always guessing the measured median gives 15%), and it binds too strongly in 21. That misses our mark of 10%.", "A harder search from other starts, begun on another potential, was made for 24 random cases of this sort. It changed none of 31 barriers by over 0.03 eV, and 2 more had a value in only one of the searches. Rearranged structures are only met by chance, and it met one over 0.1 eV below the usual search's lowest in 1 of those cases. In one its lowest site was 1.6 eV (20%) higher.", "In 15 random cases on flat metals, two more layers with a finer k-mesh and more vacuum changed barriers by a mean of 0.01 eV (2% of their mean size) and at most 0.03 eV, and adsorption energies by a mean of 0.04 eV (1% or less of their mean size) and at most 0.14 eV. In 1 case the larger cell gave no barrier. In one more the two cells' lowest sites were unlike structures, 2.8 eV apart.", "In 11 random cases on flat metals, a wider cell changed barriers by a mean of 0.01 eV (3% of their mean size) and at most 0.07 eV, and adsorption energies by a mean of 0.04 eV (1% of their mean size) and at most 0.11 eV. In one more the two cells' lowest sites were unlike structures, 1.1 eV apart."], "meanings": "An adsorption energy is from the clean slab and the free atom, and is negative where the atom binds. A barrier for hopping is the highest saddle on the lowest route that was found from the adatom's lowest site to a copy of it, less that site's energy. A structure counts as rearranged, and not as a site, if an atom of the slab has left its place, or if the adatom lies over 2 Å below where it would touch the slab from above (by covalent radii).", "doubts": ["Some of these results are doubtful; see the notes after them."], "energies_eV": {"barrier for hopping, in the easiest direction": {"r²SCAN+rVV10": 0.211, "PBEsol": 0.25, "RPBE": 0.167}, "adsorption energy": {"r²SCAN+rVV10": -4.139, "PBEsol": -4.25, "RPBE": -3.426}}, "agreement_between_methods": ["The barrier for hopping spans 0.083 eV among these 3 methods, or 40% of their mean size.", "The adsorption energy spans 0.824 eV among these 3 methods, or 21% of their mean size.", "They agree on the sign of each energy that more than one of them gives."], "rates_per_second": {"about": "At 25, 100, 250 and 400 °C, for crossing one copy of that saddle from the site that its barrier counts from, by transition-state theory with no tunnelling or recrossing. Every method takes r²SCAN+rVV10's prefactors, which treat the adatom alone, on a held slab, as a quantum harmonic oscillator. The prefactors haven't been checked against measurements, and an error of 0.1 eV in a barrier changes a rate 49-fold at 25 °C and 5.6-fold at 400 °C.", "hopping, in the easiest direction": {"prefactor": "3.7e12, 3.7e12, 3.7e12, 3.7e12 (from vibrations of 4.1, 4.1 and 7.6 THz at the site, and 4.6 and 7.7 THz across the saddle)", "note": "The barrier is under 3 kT from 400 °C in RPBE. The motion is then no longer by separate hops, and the rate is only a scale.", "r²SCAN+rVV10": "1.0e9, 5.2e9, 3.4e10, 9.6e10", "PBEsol": "2.2e8, 1.5e9, 1.4e10, 4.9e10", "RPBE": "5.5e9, 2.0e10, 9.0e10, 2.1e11", "fastest_over_slowest": "25, 13, 6.3, 4.2"}}, "routes_in_r²SCAN+rVV10": {"barrier for hopping, in the easiest direction": "Routes of this height span the whole plane. On the corrected potential one of them has 2 moves, of 1.6 and 1.6 Å, and advances by (2.7, 0.0) Å."}, "sites_and_saddles_in_r²SCAN+rVV10": {"lowest site": {"place": "an fcc hollow (above no atom of the second layer)", "nearest_neighbours_A": "3 Ru at 2.47", "height_over_the_clean_slab's_outermost_atom_A": 1.93, "most_displaced_atom_of_the_slab": "Ru, by 0.04 Å", "adatom's_Bader_charge_e": -0.48, "adatom's_Hirshfeld_moment_muB": 0.0, "change_in_the_work_function_eV": -0.07, "atoms_around_the_adatom_A": "Cl 0.00 0.00 0.00; Ru 0.00 -1.56 -1.91; Ru -1.35 0.78 -1.91; Ru 1.35 0.78 -1.91; Ru -2.73 -1.58 -1.93; Ru 0.00 3.15 -1.93; Ru 2.73 -1.58 -1.93"}, "saddle of the hop": {"energy_over_the_lowest_site_eV": 0.211, "place": "a bridge", "nearest_neighbours_A": "2 Ru at 2.42", "height_over_the_clean_slab's_outermost_atom_A": 2.02, "most_displaced_atom_of_the_slab": "Ru, by 0.03 Å", "adatom's_Bader_charge_e": -0.49, "adatom's_Hirshfeld_moment_muB": 0.0, "change_in_the_work_function_eV": -0.01, "adatom's_rough_share_of_the_motion_along_the_path": 0.98, "atoms_around_the_adatom_A": "Cl 0.00 0.00 0.00; Ru -0.65 1.18 -2.01; Ru 0.70 -1.16 -2.01; Ru -2.01 -1.16 -2.02; Ru 2.07 1.20 -2.03; Ru -3.37 1.19 -2.03; Ru -0.65 -3.51 -2.03; Ru 0.71 3.54 -2.03; Ru 3.42 -1.16 -2.03; Ru -0.64 -0.37 -4.10"}, "other site 1": {"energy_over_the_lowest_site_eV": 0.037, "place": "an hcp hollow (above an atom of the second layer)", "nearest_neighbours_A": "3 Ru at 2.46", "height_over_the_clean_slab's_outermost_atom_A": 1.92, "most_displaced_atom_of_the_slab": "Ru, by 0.04 Å", "adatom's_Bader_charge_e": -0.48, "adatom's_Hirshfeld_moment_muB": 0.0, "change_in_the_work_function_eV": -0.08, "atoms_around_the_adatom_A": "Cl 0.00 0.00 0.00; Ru 1.36 -0.79 -1.90; Ru 0.00 1.57 -1.90; Ru -1.36 -0.79 -1.90; Ru 2.73 1.58 -1.93; Ru 0.00 -3.15 -1.93; Ru -2.73 1.58 -1.93; Ru 0.00 0.00 -4.00"}}, "clean_surface": {"work_function_eV": {"r²SCAN+rVV10": 5.15, "PBEsol": 5.18, "RPBE": 4.85}, "top_layer's_d_band_centre_from_the_Fermi_level_eV": {"r²SCAN+rVV10": {"Ru": -1.57}}}, "free_atom": {"moment_muB": {"r²SCAN+rVV10": 1.0, "PBEsol": 1.0, "RPBE": 1.0}}, "notes_on_the_results": {"doubts": ["For the saddle of the hop, the program warned in r²SCAN+rVV10 that it couldn't rule out a lower magnetic state."]}, "run_times": ["r²SCAN+rVV10 relaxation of a bulk metal in the DFT code (2 atoms): 12 s on 8 vCPUs (AMD EPYC).", "r²SCAN+rVV10 relaxation of a clean slab (64 atoms): 898 s on 16 vCPUs (AMD EPYC).", "search for sites and paths on the learned potential PET-MAD-S v1.6.0 (65 atoms): 44 s on 8 vCPUs (Intel Xeon).", "r²SCAN+rVV10 single points that steer the search in the DFT code, 2 runs (65 atoms): 70 to 99 s each on 16 vCPUs (AMD EPYC).", "search for sites and paths on the learned potential PET-OMAD-S v1.0.0, corrected to the DFT points so far, 2 runs (65 atoms): 125 to 132 s each on 8 vCPUs (AMD EPYC).", "r²SCAN+rVV10 points that settle a minimum, and its search for lower states, in the DFT code, 2 runs (65 atoms): 1,241 to 1,407 s each on 16 vCPUs (Intel Xeon, Intel Xeon 6975P-C).", "r²SCAN+rVV10 points that settle a saddle, and its search for lower states, in the DFT code (65 atoms): 1,146 s on 16 vCPUs (Intel Xeon).", "r²SCAN+rVV10 single point of a clean slab, with the search for lower states, in the DFT code (64 atoms): 752 s on 16 vCPUs (AMD EPYC).", "r²SCAN+rVV10 states of a free atom in the DFT code (1 atoms): 175 s on 8 vCPUs (AMD EPYC).", "r²SCAN+rVV10 single points for the adatom's vibrations in the DFT code, 2 runs (65 atoms): 155 to 186 s each on 16 vCPUs (AMD EPYC).", "PBEsol relaxation of a bulk metal in the DFT code (2 atoms): 8 s on 8 vCPUs (AMD EPYC).", "PBEsol relaxation of a clean slab, 2 runs (64 atoms): 13 to 207 s each on 16 vCPUs (AMD EPYC).", "PBEsol single point of a clean slab, with the search for lower states, in the DFT code (64 atoms): 151 s on 16 vCPUs (AMD EPYC).", "PBEsol states of a free atom in the DFT code (1 atoms): 29 s on 8 vCPUs (AMD EPYC).", "PBEsol points that settle a minimum, and its search for lower states, in the DFT code, 2 runs (65 atoms): 244 to 320 s each on 16 vCPUs (AMD EPYC, Intel Xeon).", "PBEsol points that settle a saddle, and its search for lower states, in the DFT code (65 atoms): 671 s on 16 vCPUs (Intel Xeon).", "RPBE relaxation of a bulk metal in the DFT code (2 atoms): 8 s on 8 vCPUs (AMD EPYC).", "RPBE relaxation of a clean slab, 2 runs (64 atoms): 14 to 187 s each on 16 vCPUs (AMD EPYC).", "RPBE single point of a clean slab, with the search for lower states, in the DFT code (64 atoms): 196 s on 16 vCPUs (AMD EPYC).", "RPBE states of a free atom in the DFT code (1 atoms): 31 s on 8 vCPUs (AMD EPYC).", "RPBE points that settle a minimum, and its search for lower states, in the DFT code, 2 runs (65 atoms): 323 to 329 s each on 16 vCPUs (Intel Xeon, Intel Xeon 6975P-C).", "RPBE points that settle a saddle, and its search for lower states, in the DFT code (65 atoms): 222 s on 16 vCPUs (AMD EPYC)."]}